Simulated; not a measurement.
{"formula": "C18H14O4S3", "space_group": "P2_1", "property": "band gap", "method": {"name": "HSE06, without phonons or spin–orbit coupling, but for the values that name the coupling", "program": "dft", "known_error": ""}, "notes": ["Coordinates of k are in the reciprocal axes of the conventional cell."], "values": {"band_gap_eV": 3.44, "gap_type": "direct", "valence_top_at": "zone-boundary point k = (0.5, 0, −0.5)", "conduction_bottom_at": "zone-boundary point k = (0.5, 0, −0.5)", "least_direct_gap_eV": 3.44, "band_gap_with_spin_orbit_eV": 3.44}, "structure": {"cell": {"a": 7.541, "b": 12.386, "c": 9.274, "beta": 111.76}, "sites": [["C", "2a", 0.0116, -0.0075, 0.2708], ["C", "2a", 0.0641, 0.5449, 0.6317], ["C", "2a", 0.0587, 0.5152, 0.8873], ["C", "2a", 0.0755, 0.3987, 0.2564], ["C", "2a", 0.1531, 0.1712, 0.8466], ["C", "2a", 0.2077, 0.619, 0.6975], ["C", "2a", 0.2017, 0.592, 0.9511], ["C", "2a", 0.2147, 0.4755, 0.281], ["C", "2a", 0.2773, 0.6451, 0.8553], ["C", "2a", 0.2698, 0.2971, 0.6811], ["C", "2a", 0.3022, 0.2429, 0.8314], ["C", "2a", 0.3665, 0.3266, 0.2297], ["C", "2a", 0.3838, 0.4349, 0.2678], ["C", "2a", 0.4134, 0.3579, 0.6771], ["C", "2a", 0.4354, 0.7243, 0.9005], ["C", "2a", 0.4411, 1, 0.7108], ["C", "2a", 0.4872, 0.7552, 0.7818], ["C", "2a", 0.4748, 0.2634, 0.9406], ["H", "2a", 0.0006, 0.4727, 0.9619], ["H", "2a", 0.0155, 0.5255, 0.5091], ["H", "2a", 0.0676, 0.9083, 0.7449], ["H", "2a", 0.0249, 0.2181, 0.8331], ["H", "2a", 0.1221, 0.9321, 0.3177], ["H", "2a", 0.1122, 0.1123, 0.752], ["H", "2a", 0.1357, 0.2864, 0.584], ["H", "2a", 0.1989, 0.5592, 0.3071], ["H", "2a", 0.2007, 0.1281, 0.9567], ["H", "2a", 0.2525, 0.611, 0.0735], ["H", "2a", 0.3155, 0.9616, 0.6252], ["H", "2a", 0.4262, 0.4073, 0.5853], ["H", "2a", 0.4176, 0.0061, 0.82], ["H", "2a", 0.4538, 0.0808, 0.6692], ["O", "2a", 0.2243, 0.7665, 0.4952], ["O", "2a", 0.2317, 0.8032, 0.1478], ["O", "2a", 0.3755, 0.9577, 0.0628], ["O", "2a", 0.4574, 0.6164, 0.5576], ["S", "2a", 0.1482, 0.2758, 0.217], ["S", "2a", 0.3412, 0.689, 0.6073], ["S", "2a", 0.4001, 0.8538, 0.1392]], "relaxed_in": "r²SCAN+rVV10", "starting_structure": "a measured one from the Crystallography Open Database"}, "ground_state": {"method": "r²SCAN+rVV10", "program": "dft", "energy_above_hull_meV_per_atom": 277, "band_gap_eV": 2.63, "magnetic_order": "none"}, "notes_on_the_results": {"notes": ["Spin–orbit coupling doesn't change the gap in r²SCAN on this structure, and so is taken not to change HSE06's.", "The remaining notes are on the crystal's structure and ground state.", "Its volume ends 7% smaller than in the measured structure from which it began. The calculation leaves out thermal and zero-point expansion."]}, "run_times": {"this_property": ["HSE06 single point with band energies (78 atoms, 12 k-points, bands at 6 k-points): 84 s on 32 vCPUs (Intel Xeon).", "r²SCAN single point, 2 runs (78 atoms): 13 s (12 k-points) and 79 s (48 k-points) on 16 vCPUs (Intel Xeon).", "r²SCAN single point with band energies, 2 runs (78 atoms, 12 k-points): 34 s (bands at 31 k-points) and 69 s (bands at 63 k-points) on 16 vCPUs (Intel Xeon).", "r²SCAN+SOC single point with band energies (78 atoms, 12 k-points, with a search for the band edges over many further k-points): 7.0 min on 16 vCPUs (Intel Xeon).", "Together these used 3.5 vCPU-hours.", "Of these, the runs added for a study of the band edges with spin–orbit coupling (methods run: r²SCAN, r²SCAN+SOC) used 2.7 vCPU-hours.", "A calculation may also rest on runs that weren't added for it."]}}